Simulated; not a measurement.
{"formula": "In(SeO4)F", "space_group": "C2/m", "property": "electronic permittivity and Born charges", "method": {"name": "HSE06 perturbation theory, with the ions held, on the structure from r²SCAN", "program": "dft", "known_error": "In our tests of HSE06 on 19 crystals without moments, the electronic permittivity was typically 2% from the measured one, and at worst 35% too low."}, "notes": ["The indices and the reflectance, at normal incidence, hold well below the gap and above the vibrations, and the polarisability is by Clausius and Mossotti's relation. A single permittivity is a mean over directions, and the single index and the reflectance follow from the mean electronic permittivity. The principal indices are listed lowest first, and the birefringence is their spread.", "Tensors have x along a and y in the plane of a and b, and a Born tensor is that of the atom at its site's listed position, with a row for each direction of the field. An element's sites are numbered in the structure's order.", "The remaining notes are on the crystal's structure and ground state.", "The gap in r²SCAN is typically 20 to 30% too narrow, by our tests."], "caution": "Some of these results are doubtful; see the notes after them.", "values": {"electronic_permittivity": 2.66, "refractive_index": 1.63, "principal_refractive_indices": [1.608, 1.622, 1.667], "birefringence": 0.059, "reflectance_below_the_gap": 0.058, "electronic_polarisability_Å3_per_formula_unit": 8.95, "electronic_permittivity_tensor": [[2.6, 0, 0.02], [0, 2.78, 0], [0.02, 0, 2.62]], "born_charges_e": [{"site": "In", "mean": 3.63, "tensor": [[3.22, 0, -0.38], [0, 3.98, 0], [0.03, 0, 3.71]]}, {"site": "Se", "mean": 3.56, "tensor": [[3.66, 0, 0.51], [0, 3.74, 0], [-0.18, 0, 3.27]]}, {"site": "O1", "mean": -1.56, "tensor": [[-2.87, 0, 0.19], [0, -0.93, 0], [0.27, 0, -0.9]]}, {"site": "O2", "mean": -1.43, "tensor": [[-1.0, 0, -0.07], [0, -1.03, 0], [-0.05, 0, -2.25]]}, {"site": "O3", "mean": -1.51, "tensor": [[-1.0, -0.51, -0.22], [-0.4, -2.48, -0.46], [-0.12, -0.39, -1.04]]}, {"site": "F", "mean": -1.18, "tensor": [[-0.99, 0, 0.18], [0, -0.81, 0], [0.18, 0, -1.75]]}]}, "structure": {"cell": {"a": 8.414, "b": 6.833, "c": 8.265, "beta": 117.86}, "sites": [["In", "4i", 0.0435, 0, 0.2182], ["Se", "4i", 0.3393, 0, 0.6801], ["O", "4i", 0.1443, 0, 0.6779], ["O", "4i", 0.2962, 0, 0.463], ["O", "8j", 0.0366, 0.3115, 0.2135], ["F", "4i", 0.169, 0, 0.0505]], "relaxed_in": "r²SCAN", "starting_structure": "a calculated one from the Alexandria database"}, "ground_state": {"method": "r²SCAN", "program": "dft", "energy_above_hull_meV_per_atom": 32, "magnetic_order": "none"}, "notes_on_the_results": {"notes": ["The structure's stability wasn't tested in HSE06. In r²SCAN a vibration at Γ is imaginary, at 88i cm⁻¹."]}, "run_times": {"this_property": ["HSE06 single point (14 atoms, 15 k-points): 12 s on 16 vCPUs (Intel Xeon).", "HSE06 DFPT permittivity and Born charges with their ground state (14 atoms, 15 k-points, further k-points of its own for the field's response): 58 s on 16 vCPUs (Intel Xeon).", "Together these used 19 vCPU-minutes."]}}